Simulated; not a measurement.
{"material": "amorphous Hf₇₈Y₂₂ oxynitride with 33% N", "nominal_atomic_percent": {"Hf": 29.74, "N": 20.42, "O": 41.45, "Y": 8.39}, "how_its_cells_were_made": "The learned potential PET-MAD-S 1.6 cooled 6 melts of about 100 atoms (starting temperature 4500 K) at 99 to 300 K/ps, with its pressure corrected to DFT's, to 45% of their starting temperature, and then to 300 K in a few ps. VASP, in r²SCAN+rVV10 without spin, then relaxed each glass's atoms and volume at 0 K. Springs kept the hot anions from pairing. So fast a quench leaves more disorder than a real glass has, and the composition may really crystallise or unmix.", "cell": "Number 5 of 6. One cell's values scatter about the glass's.", "atoms_in_the_cell": {"Hf": 30, "N": 21, "O": 42, "Y": 9}, "structure": {"method": "A learned potential's quench, last relaxed in r²SCAN+rVV10 by our DFT code.", "cubic_cell_side_angstrom": 10.984, "positions_angstrom": {"Hf": [[7.39, 8.03, 5.86], [9.46, 9.14, 3.68], [8.3, 0.37, 10.74], [3.6, 10.73, 9.75], [10.44, 7.16, 1.16], [9.16, 7.5, 8.47], [4.43, 5.21, 10.55], [6.63, 7.22, 2.3], [7.39, 2.98, 5.99], [4.2, 1.74, 4.64], [8.52, 4.92, 10.92], [5.77, 2.37, 10.73], [7.22, 3.12, 2.6], [0.02, 4.09, 1.98], [1.84, 1.12, 7.06], [1.44, 5.95, 9.9], [1.82, 3.87, 4.84], [3.87, 7.84, 7.77], [9.53, 10.55, 7.41], [3.96, 3.42, 8.01], [5.99, 10.7, 1.81], [6.52, 5.3, 8.13], [3.98, 4.37, 2.41], [10.08, 3.98, 7.86], [1.71, 6.87, 3.99], [0.17, 0.01, 1.76], [3.37, 7.85, 1.26], [9.96, 1.64, 4.88], [7.14, 0.16, 4.71], [2.8, 1.72, 1.42]], "N": [[4.8, 9.5, 8.66], [0.2, 0.46, 6.19], [5.22, 0.27, 3.61], [10.4, 0.02, 3.62], [8.27, 0.99, 6.52], [0.77, 5.47, 5.52], [2.93, 7.88, 5.9], [2.87, 2.82, 6.22], [0.2, 5.97, 2.8], [2.89, 2.78, 3.24], [8.04, 1.96, 4.08], [2.12, 7.5, 8.74], [7.84, 9.01, 8.01], [3.1, 5.76, 1.09], [4.19, 3.23, 0.75], [7.82, 6.21, 9.45], [7.02, 1.48, 1.26], [2.61, 8.41, 3.05], [9.85, 0.08, 9.37], [5.56, 3.91, 9.3], [2.87, 4.66, 9.24]], "O": [[8.96, 6.75, 6.52], [5.48, 4.1, 6.66], [5.79, 5.48, 2.65], [6.9, 1.09, 9.5], [6.09, 9.69, 5.84], [6.01, 6.78, 6.73], [3.05, 9.22, 10.87], [7.5, 4.63, 4.74], [1.96, 0.29, 2.68], [0.14, 3.08, 3.82], [3.08, 0.17, 5.58], [10.67, 5.29, 0.23], [8.0, 3.99, 7.65], [1.56, 0.41, 0.1], [0.59, 2.62, 8.05], [6.89, 3.99, 0.57], [4.5, 0.57, 0.48], [10.87, 5.77, 8.44], [5.46, 7.0, 0.5], [8.68, 9.63, 5.45], [8.4, 7.37, 3.86], [1.3, 7.51, 0.39], [5.8, 1.54, 5.98], [7.22, 9.74, 0.27], [1.97, 10.77, 8.55], [7.6, 9.97, 3.04], [9.03, 4.02, 2.04], [4.97, 6.57, 8.98], [10.68, 8.82, 7.77], [9.65, 3.45, 5.93], [9.85, 1.2, 0.88], [5.43, 3.26, 3.76], [5.96, 7.54, 4.28], [10.37, 9.13, 1.74], [9.52, 3.46, 9.76], [1.2, 2.86, 0.88], [8.37, 6.65, 1.23], [3.19, 5.33, 4.18], [5.17, 8.79, 2.14], [10.05, 7.9, 10.24], [4.07, 1.57, 8.76], [0.16, 8.25, 4.65]], "Y": [[0.15, 1.84, 10.06], [4.4, 9.11, 4.37], [9.58, 5.51, 4.65], [6.4, 8.2, 9.85], [1.4, 10.14, 4.54], [5.43, 5.47, 4.92], [6.23, 0.02, 7.68], [0.81, 9.21, 9.77], [0.88, 7.25, 6.83]]}}, "density": {"method": "The volume that VASP's r²SCAN+rVV10 gave after the learned potential's quench.", "known_error": "It was 4% from the measured density (root mean square) in 45 oxide glasses and dense films.", "g_per_cm3": 8.92}, "thermal_conductivity": {"method": "Calculated by the harmonic theory of Allen and Feldman, in r²SCAN+rVV10 without spin, by our plane-wave PAW DFT code. That relaxed the cell's atoms again at its volume, to 0.003 eV/Å, and found its force constants by perturbation theory, at 500 eV and Γ. They were interpolated to 4×4×4 wavevectors, with the long-ranged forces of the Born charges. A mode's diffusivity sums its couplings to the others by the heat flux, and we gave that sum's delta function a Gaussian's standard deviation of 1.1 meV, which is four spacings of the lower half of the modes. The modes have Bose–Einstein statistics, and the structure is frozen at every temperature. Anharmonicity, the long free paths of sound waves, any electrons' heat and a film's interfaces are left out.", "known_error": "It usually reads low, and it failed its check on films. For about 55 bulk oxide glasses at room temperature, it gave a median 0.8 of the measured value, and 0.65 to 1.1 for eight in ten. About a quarter of those were measured as diffusivities, which we multiplied by our own heat capacities. For 19 oxide and nitride films the median was 0.8 too, but that range was 0.5 to 1.6, and it predicted the changes between one laboratory's films no better than assuming none. In–Zn and In–Ga–Zn oxides read 0.45 to 0.75, and no oxide of Hf or Zr could be checked. Other temperatures are nearly unchecked, and the cold values can be much lower still, as Si₃N₄'s was at 100 K.", "at_300_k_w_per_m_k": 0.824, "along_x_y_and_z_at_300_k_w_per_m_k": [0.815, 0.794, 0.862], "by_temperature_w_per_m_k": {"100 K": 0.428, "150 K": 0.576, "200 K": 0.687, "250 K": 0.767, "300 K": 0.824, "400 K": 0.894, "500 K": 0.933, "600 K": 0.956}}, "dielectric_response": {"method": "Perturbation theory in r²SCAN+rVV10 by our DFT code, on a shifted 2×2×2 mesh, with the ions' part from the harmonic modes at Γ. One soft mode can dominate that part in a cell.", "known_error": "These weren't themselves checked against measurements. In 356 oxide cells both constants were a median 2% above those of a method in VASP, whose static constant erred by about 25% against measured oxides. That one was 1.6 to 1.8 times too high for five of nine films with much La or Zr, and only 0.4 to 0.6 of the four highest measured constants, those of Nb₂O₅, SrTa₂O₆, LaLuO₃ and a bismuth borate.", "electronic_dielectric_constant": 5.39, "static_dielectric_constant": 25.4, "mean_born_charges_e": {"Hf": 4.89, "N": -3.28, "O": -2.68, "Y": 3.84}}, "notes_on_the_results": {"remarks": ["1 of the 6 melts showed Bragg peaks at first, and ended amorphous only when cooled again, faster."]}, "run_times": ["r²SCAN+rVV10 relaxation, perturbation theory with a field and Allen–Feldman sums in our DFT code (102 atoms): 969 s on 16 vCPUs (AMD EPYC)."]}